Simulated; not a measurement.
{"formula": "ZnTa2N4", "space_group": "Fd-3m", "property": "Bader charges", "method": {"name": "r²SCAN, with Bader's analysis of the density", "program": "our DFT code", "known_error": "In our tests on over 100 crystals, our DFT code's and VASP's mean charges of an element differed by 0.01 e in the median, and by about 0.3 e at most, in perchlorates, where our DFT code's match a calculation with all the electrons."}, "notes": ["A Bader charge is not an oxidation state: in a salt it's usually smaller, and in an alloy it also counts how the atoms share the space.", "Our own script averages the atoms' charges, and gives any maximum of the density on a bond between two like atoms of a non-metal or metalloid to those atoms.", "The values leave out spin–orbit coupling."], "values": {"mean_charges_e": {"Zn": 1.23, "Ta": 2.64, "N": -1.63}, "mean_basin_volumes_Å3": {"Zn": 11.2, "Ta": 9.6, "N": 13.2}}, "structure": {"origin_choice": 2, "cell": {"a": 8.728}, "sites": [["Zn", "8a", 0.125, 0.125, 0.125], ["Ta", "16d", 0.5, 0.5, 0.5], ["N", "32e", 0.2609, 0.2609, 0.2609]], "relaxed_in": "r²SCAN", "starting_structure": "a calculated one from the Alexandria database"}, "ground_state": {"method": "r²SCAN", "program": "our DFT code", "energy_above_hull_meV_per_atom": 30, "magnetic_order": "none"}, "notes_on_the_results": {"notes": ["The remaining notes are on the crystal's structure and ground state.", "At its size, the gap in r²SCAN is typically 20 to 40% too narrow, by our tests, and can be under half the real one."]}, "run_times": {"this_property": ["Our DFT code, r²SCAN single point with Bader charges (14 atoms, 6×6×6 k-mesh): 9 s on 4 vCPUs (AMD EPYC)."]}}